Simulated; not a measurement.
{"formula": "MgTiNi2Bi2", "space_group": "I-42d", "property": "band gap under pressure", "method": {"name": "r²SCAN, from cells of slightly less and more volume with the shape and atoms relaxed, at 0 K", "program": "dft", "known_error": "In our tests of r²SCAN on nine mostly stiff crystals without moments, the gap's dE/d ln V was on average 1.0 eV from the measured one and its dE/dP 7 meV per GPa, though a soft crystal's error per GPa can be many times that."}, "notes": ["The slopes leave out spin–orbit coupling, which can change them.", "The remaining notes are on the crystal's structure and ground state.", "Without spin–orbit coupling, the gap in r²SCAN of a compound of Pb, Bi or Po can be far wider than the real one, as it is in PbTe and Bi₂Te₃."], "caution": "Some of these results are doubtful; see the notes after them.", "structure": {"cell": {"a": 6.1, "c": 12.234}, "sites": [["Mg", "4a", 0, 0, 0], ["Ti", "4b", 0, 0, 0.5], ["Ni", "8d", 0.272, 0.25, 0.125], ["Bi", "8c", 0, 0, 0.2455]], "relaxed_in": "r²SCAN", "starting_structure": "a calculated one from the Open Quantum Materials Database"}, "values": {"gap_slope_with_pressure_meV_per_GPa": 4.0, "gap_slope_with_log_volume_eV": -0.4, "least_direct_gap_slope_with_log_volume_eV": -0.01, "hydrostatic_bulk_modulus_GPa": 99.4}, "ground_state": {"method": "r²SCAN", "program": "dft", "energy_above_hull_meV_per_atom": 0, "band_gap_eV": 0.37, "band_gap_with_spin_orbit_eV": 0.37, "magnetic_order": "none"}, "notes_on_the_results": {"notes": ["With 1% less and more volume (steps of 0.01 in ln V), and the shape and atoms relaxed, the pressure changes by +1.02 and −0.97 GPa, which is a bulk modulus of 99.4 GPa. Each 1% of volume changes a by 0.33% and c by 0.33%.", "The r²SCAN gap changes by +4 meV when squeezed and by −4 meV when stretched, so dE/d ln V is −0.40 eV and dE/dP is 4.0 meV per GPa.", "The least direct gap changes by 0 meV when squeezed and by 0 meV when stretched, so its dE/d ln V is −0.01 eV and its dE/dP is 0.1 meV per GPa.", "A slope of under 1 eV in the volume is within the method's error, so even its sign is unsure."]}, "run_times": {"this_property": ["r²SCAN relaxation in a fixed cell, 5 runs (12 atoms, 200 k-points): from 10 s (1 step) to 21 s (4 steps) on 16 vCPUs (AMD EPYC), summing to 71 s.", "r²SCAN single point with band energies, 3 runs (12 atoms, 5×5×5 k-mesh, bands at 33 k-points): 23 to 28 s each on 4 vCPUs (AMD EPYC), summing to 74 s.", "Together these used 24 vCPU-minutes."]}}